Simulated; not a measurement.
{"formula": "Cs2AgNbO4", "space_group": "I-4", "property": "spin–orbit splittings at the band edges", "method": {"name": "r²SCAN with spin–orbit coupling", "program": "dft", "known_error": "In our tests on 11 semiconductors with no atom heavier than tellurium, r²SCAN's split-off energies were typically 5% under the measured ones (in Carrier and Wei, arXiv:cond-mat/0403409), while its gaps are usually too narrow, and its spin splittings have had only one test against measurement (Sakano et al., arXiv:1205.3005)."}, "notes": ["The bands, and so the gap, were made self-consistent with spin–orbit coupling, with no atom moved.", "Coordinates of k are in the reciprocal axes of the conventional cell.", "The remaining notes are on the crystal's structure and ground state.", "r²SCAN puts Cu's and Ag's filled d levels too high, so such a compound's gap is typically 0.8 to 1.5 eV too narrow, and can close."], "structure": {"cell": {"a": 6.564, "c": 7.946}, "sites": [["Cs", "2a", 0, 0, 0], ["Cs", "2c", 0, 0.5, 0.25], ["Ag", "2b", 0, 0, 0.5], ["Nb", "2d", 0, 0.5, 0.75], ["O", "8g", 0.1222, 0.302, 0.6172]], "relaxed_in": "r²SCAN", "starting_structure": "a calculated one from the Alexandria database"}, "values": {"r²SCAN_gap_without_the_coupling_eV": 2.96, "r²SCAN_gap_with_the_coupling_eV": 2.9, "valence_top_at": "zone-boundary point k = (0.5, 0.5, 0.5)", "conduction_bottom_at": "Γ", "valence_spin_splitting_meV": 110, "conduction_spin_splitting_meV": 0, "conduction_spin_splitting_coefficient_α_eV_Å": "under 0.05"}, "ground_state": {"method": "r²SCAN", "program": "dft", "energy_above_hull_meV_per_atom": 58, "magnetic_order": "none"}, "notes_on_the_results": {"notes": ["Without the coupling, neither edge is a threefold level that lies clear of the other bands, so no split-off energy is given.", "Spins at the valence edge: the band's two branches lie 108 meV apart, with their spins along [0 0 1]. The edge is a valley away from the k-points at which time reversal makes them meet, so it has no linear coefficient.", "Spins at the conduction edge: the band's two branches lie within 1 meV of each other. Near Γ they have no splitting that is linear in k, or one with a coefficient under 0.05 eV Å. The fit gives about 0.009, which is too small to be resolved here."]}, "run_times": {"this_property": ["r²SCAN+SOC single point with band energies (8 atoms, 4×4×4 k-mesh, with a search for the band edges over many further k-points): 16 s on 16 vCPUs (Intel Xeon)."]}}